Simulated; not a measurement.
{"material": "amorphous Si₇₈P₂₂ oxide", "family": "silicate glasses and oxynitrides", "design": {"base": "Si", "second": "P", "second_percent": 22, "third": null, "third_percent": 0, "fourth": null, "fourth_percent": 0, "nitrogen": 0}, "nominal_atomic_percent": {"O": 67.85, "P": 7.07, "Si": 25.08}, "method": "One cell of this glass, which learned potentials quenched from the melt and DFT then relaxed. One cell's values scatter about the glass's. Springs kept the hot anions from pairing. So fast a quench leaves more disorder than a real glass has, and the composition may really crystallise or unmix. VASP then calculated the cells in r²SCAN+rVV10 at one k-point, without spin. A cell counts as relaxed if no force is over 0.15 eV/Å. A learned potential proposes how the ions follow a strain or a field, and directions in which it slides are pinned. That can leave one cell's modulus a fifth too high. The moduli are Voigt's averages, an upper bound. Neighbours are counted within 1.32 times the cation's usual distance to its three nearest anions, and their means are over the cations. The mean bond length averages each kind of bond's median. The formation energy is from the elements' crystals and molecules, whose runs had their own cutoff and k-meshes, with no correction. The electrons' responses are plain r²SCAN's. The spectrum is of independent electrons on a finer mesh, with the empty bands raised by HSE06's shift. Tauc's line is fitted where α is 30,000 to 200,000 per cm, and no gap is given where it ends well below the cells' lowest transitions. The index is at 633 nm, from ε∞ in a finite field, with that spectrum's dispersion.", "check_against_measurements": {"summary": "Against measurements on dense films and bulk glasses of oxides and oxynitrides, this method's mean error, and its root-mean-square error in a change, were: density 1% low and 5% (45 cases); Young's modulus 18% low and 21% (29 cases); index 1% high and 3% (34 cases); dielectric constant κ 3% low and 37% (76 cases); Tauc gap 13% low and 23% (31 cases, and 1 with no value). Over amorphous materials of all sorts, they were 1% high and 2% for 50 bond lengths, and 1% high and 13% for 53 coordination numbers. No formation energy or thermal conductivity was compared.", "properties": {"density": {"bar": "met", "least_change_taken_as_resolved": "12%"}, "Young's modulus": {"bar": "missed, with an error in a change of 21% (23% among films), against a bar of 11% and 64% for predicting no change", "least_change_taken_as_resolved": "26%"}, "refractive index": {"bar": "missed, with an error in a change of 4.1% among films, against a bar of 3.5% and 19% for predicting no change", "least_change_taken_as_resolved": "7%"}, "dielectric constant κ": {"bar": "missed, with an error in a change of 37% (45% among films), against a bar of 15% and 90% for predicting no change", "least_change_taken_as_resolved": "57%"}, "Tauc gap": {"bar": "missed, with an error in a change of 23%, against a bar of 9% and 39% for predicting no change", "least_change_taken_as_resolved": "26%"}, "mean bond length": {"bar": "missed, with an error in a change of 2.7% among films, against a bar of 2% and 22% for predicting no change", "least_change_taken_as_resolved": "4%"}, "mean coordination number": {"bar": "missed, with an error in a change of 13% (15% among films), against a bar of 10% and 69% for predicting no change", "least_change_taken_as_resolved": "17%"}}}, "atoms_in_the_cell": {"O": 70, "P": 8, "Si": 25}, "density_g_per_cm3": 2.363, "youngs_modulus_gpa": 63.945, "mean_coordination": 4.061, "mean_bond_length_angstrom": 1.598, "formation_energy_ev_per_atom": -2.798, "static_dielectric_constant": 4.34, "refractive_index": 1.49, "tauc_gap_ev": 7.925, "bulk_modulus_gpa": 41.057, "shear_modulus_gpa": 25.776, "electronic_dielectric_constant": 2.197, "hse06_gap_between_levels_at_gamma_ev": 6.473, "failures": [], "structure_from_the_learned_potential": {"cubic_cell_side_angstrom": 11.342, "positions_angstrom": {"O": [[5.827, 10.3, 8.506], [7.689, 5.979, 2.904], [3.348, 9.417, 8.601], [4.217, 10.906, 6.65], [1.439, 4.727, 9.571], [5.078, 5.226, 10.219], [9.521, 1.209, 3.397], [1.815, 3.054, 4.996], [0.77, 3.606, 7.329], [6.919, 2.789, 6.569], [8.832, 10.382, 0.901], [6.697, 3.278, 11.218], [11.038, 2.877, 9.377], [8.557, 3.377, 8.51], [6.74, 11.087, 10.81], [5.671, 4.868, 4.38], [9.093, 7.307, 9.711], [2.038, 1.51, 2.611], [1.646, 7.618, 6.259], [3.808, 3.324, 3.543], [1.903, 10.267, 1.367], [3.585, 6.506, 1.747], [10.869, 0.605, 0.946], [8.697, 3.399, 1.87], [4.131, 2.817, 10.625], [2.566, 5.285, 6.531], [9.154, 10.313, 4.609], [9.278, 6.595, 0.764], [9.671, 4.937, 10.321], [9.337, 7.938, 5.178], [11.003, 9.481, 0.301], [7.351, 5.816, 10.733], [4.173, 7.24, 6.456], [7.803, 0.849, 5.123], [1.212, 7.689, 1.459], [7.058, 6.935, 5.316], [9.031, 2.384, 10.891], [2.368, 9.886, 5.052], [5.843, 7.101, 0.801], [6.52, 7.688, 9.423], [8.237, 9.759, 9.142], [6.016, 2.443, 4.102], [6.464, 10.303, 2.014], [1.855, 8.608, 10.491], [5.458, 7.23, 3.261], [3.359, 0.995, 4.773], [10.91, 3.464, 3.241], [7.433, 1.27, 1.419], [7.479, 0.994, 8.555], [4.782, 10.264, 4.082], [2.541, 6.962, 8.42], [0.371, 5.149, 5.119], [2.398, 1.061, 11.311], [8.986, 5.778, 6.519], [10.615, 10.109, 2.673], [5.903, 3.165, 8.793], [8.06, 8.013, 7.279], [2.415, 7.562, 3.787], [4.251, 7.56, 10.347], [4.089, 0.148, 1.814], [4.335, 8.871, 1.845], [1.416, 5.334, 2.691], [5.689, 3.988, 2.039], [3.903, 0.591, 9.134], [10.291, 0.935, 5.81], [9.069, 8.24, 2.761], [2.043, 2.31, 8.993], [10.286, 5.981, 3.08], [8.482, 3.322, 4.45], [0.126, 8.676, 4.396]], "P": [[8.806, 6.153, 10.708], [9.321, 0.487, 4.816], [8.474, 7.073, 6.077], [10.362, 10.605, 1.244], [5.311, 3.658, 3.405], [1.042, 3.511, 8.879], [4.822, 7.414, 1.878], [2.845, 6.808, 6.892]], "Si": [[7.902, 2.625, 0.689], [1.616, 8.478, 4.868], [5.458, 3.662, 10.266], [2.087, 6.774, 2.431], [3.03, 8.114, 9.491], [7.105, 10.922, 9.239], [4.931, 10.301, 2.484], [1.206, 9.036, 0.55], [5.694, 6.713, 10.462], [7.224, 2.545, 8.126], [0.073, 4.961, 3.544], [3.679, 10.813, 5.156], [7.943, 8.192, 8.87], [7.383, 11.087, 0.942], [7.323, 2.399, 5.095], [9.559, 3.376, 9.754], [1.397, 4.265, 5.992], [2.506, 0.439, 1.446], [4.291, 10.649, 8.23], [6.53, 6.212, 3.997], [9.95, 9.037, 3.915], [9.428, 2.84, 3.204], [9.044, 6.696, 2.393], [2.69, 2.181, 3.954], [3.146, 1.695, 10.034]]}}, "structure_relaxed_by_dft": {"cubic_cell_side_angstrom": 11.331, "positions_angstrom": {"O": [[5.828, 10.296, 8.487], [7.673, 5.963, 2.895], [3.354, 9.406, 8.598], [4.202, 10.907, 6.641], [1.417, 4.729, 9.565], [5.07, 5.224, 10.215], [9.51, 1.205, 3.395], [1.825, 3.065, 4.992], [0.781, 3.611, 7.325], [6.893, 2.788, 6.555], [8.824, 10.371, 0.906], [6.689, 3.272, 11.204], [11.017, 2.88, 9.347], [8.531, 3.388, 8.505], [6.743, 11.078, 10.791], [5.648, 4.865, 4.371], [9.092, 7.285, 9.703], [2.02, 1.514, 2.605], [1.656, 7.621, 6.268], [3.807, 3.323, 3.52], [1.895, 10.25, 1.376], [3.59, 6.493, 1.748], [10.856, 0.599, 0.948], [8.691, 3.4, 1.866], [4.12, 2.807, 10.627], [2.571, 5.295, 6.515], [9.144, 10.308, 4.594], [9.264, 6.587, 0.764], [9.649, 4.923, 10.326], [9.32, 7.945, 5.182], [10.987, 9.468, 0.301], [7.341, 5.811, 10.728], [4.179, 7.241, 6.437], [7.792, 0.849, 5.113], [1.209, 7.679, 1.472], [7.059, 6.92, 5.313], [9.021, 2.366, 10.882], [2.359, 9.883, 5.031], [5.847, 7.104, 0.817], [6.523, 7.695, 9.433], [8.243, 9.75, 9.121], [6.011, 2.448, 4.078], [6.452, 10.277, 2.002], [1.857, 8.588, 10.485], [5.452, 7.236, 3.264], [3.363, 1.0, 4.75], [10.905, 3.456, 3.246], [7.42, 1.267, 1.426], [7.477, 0.999, 8.535], [4.78, 10.25, 4.077], [2.568, 6.945, 8.413], [0.364, 5.153, 5.12], [2.381, 1.048, 11.291], [9.005, 5.753, 6.462], [10.605, 10.092, 2.667], [5.88, 3.152, 8.788], [8.062, 7.957, 7.281], [2.421, 7.536, 3.795], [4.259, 7.565, 10.356], [4.076, 0.153, 1.81], [4.317, 8.861, 1.84], [1.422, 5.314, 2.693], [5.693, 4.002, 2.028], [3.901, 0.599, 9.121], [10.271, 0.927, 5.811], [9.044, 8.23, 2.763], [2.034, 2.32, 8.989], [10.276, 5.978, 3.076], [8.476, 3.322, 4.448], [0.127, 8.652, 4.387]], "P": [[8.793, 6.142, 10.705], [9.307, 0.486, 4.811], [8.474, 7.051, 6.062], [10.351, 10.588, 1.242], [5.304, 3.662, 3.387], [1.034, 3.512, 8.871], [4.816, 7.411, 1.882], [2.858, 6.808, 6.884]], "Si": [[7.889, 2.62, 0.692], [1.619, 8.465, 4.864], [5.442, 3.658, 10.263], [2.091, 6.754, 2.431], [3.038, 8.102, 9.488], [7.107, 10.913, 9.219], [4.919, 10.29, 2.476], [1.204, 9.019, 0.553], [5.702, 6.707, 10.468], [7.203, 2.55, 8.114], [0.073, 4.957, 3.543], [3.674, 10.806, 5.145], [7.945, 8.181, 8.863], [7.374, 11.073, 0.942], [7.309, 2.4, 5.083], [9.54, 3.365, 9.746], [1.399, 4.274, 5.987], [2.487, 0.44, 1.443], [4.288, 10.641, 8.218], [6.517, 6.206, 3.992], [9.937, 9.024, 3.914], [9.422, 2.837, 3.201], [9.028, 6.685, 2.392], [2.685, 2.188, 3.94], [3.134, 1.691, 10.024]]}}, "run_times": ["melt and quench on the learned potential PET-MAD-S 1.6, 6 runs (96 to 103 atoms): 3,250 to 7,016 s each on 4 vCPUs (AMD EPYC, Intel Xeon).", "r²SCAN+rVV10 relaxation in VASP, 6 runs (96 to 103 atoms): 324 to 518 s each on 16 vCPUs (AMD EPYC, Intel Xeon).", "r²SCAN response to a field in VASP, 4 runs (96 to 103 atoms): 623 to 1,949 s each on 16 vCPUs (AMD EPYC, Intel Xeon).", "r²SCAN response to a field in VASP (again, by damped steps, as the Born charges had missed their sum rule), 3 runs (99 to 103 atoms): 948 to 2,749 s each on 16 vCPUs (AMD EPYC, Intel Xeon).", "r²SCAN+rVV10 force constants in VASP, 4 runs (96 to 103 atoms): 485 to 705 s each on 16 vCPUs (AMD EPYC, Intel Xeon).", "r²SCAN+rVV10 elastic constants in VASP, 6 runs (96 to 103 atoms): 597 to 1,178 s each on 16 vCPUs (AMD EPYC).", "HSE06 levels in VASP, 4 runs (96 to 103 atoms): 113 to 207 s each on 16 vCPUs (AMD EPYC, Intel Xeon).", "r²SCAN optical spectrum in VASP, 4 runs (96 to 103 atoms): 426 to 812 s each on 16 vCPUs (AMD EPYC, Intel Xeon)."]}